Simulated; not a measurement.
{"formula": "La4CuAu", "space_group": "Pnma", "property": "electric field gradients and quadrupole couplings", "method": {"name": "r²SCAN", "program": "dft", "known_error": "In our tests on 74 crystals, 83 quadrupole couplings of various elements lay typically 10% from the measured ones, and within 25% four times in five, though small ones can be far off."}, "notes": ["The gradients are for atoms at rest. Vzz is the tensor's principal value of largest size. A coupling is the size of eQVzz/h, for the isotope's tabulated quadrupole moment Q (Stone, IAEA, INDC(NDS)-0833, 2021). A site's number counts its element's sites in the structure's order. The gradients are calculated with harder PAW data than usual, which can change the gradients at elements other than Au by about a tenth.", "Spin–orbit coupling is left out, which can move the gradients at and beside Au. In our tests it moved some heavy elements' by next to nothing, and Bi's in Bi₂Se₃ by over half."], "caution": "Some of these results are doubtful; see the notes after them.", "structure": {"cell": {"a": 8.409, "b": 3.987, "c": 20.929}, "sites": [["La", "4c", 0.038, 0.25, 0.0662], ["La", "4c", 0.3424, 0.25, 0.9382], ["La", "4c", 0.3716, 0.25, 0.1623], ["La", "4c", 0.4738, 0.25, 0.7151], ["Cu", "4c", 0.2086, 0.25, 0.552], ["Au", "4c", 0.2386, 0.25, 0.3171]], "relaxed_in": "r²SCAN", "starting_structure": "a calculated one from the Alexandria database"}, "values": {"sites": {"La1": {"Vzz_1e21_V_per_m2": 9.24, "asymmetry": 0.02, "isotope": "139La", "quadrupole_coupling_size_MHz": 46.0, "highest_NQR_line_MHz": 9.86}, "La2": {"Vzz_1e21_V_per_m2": -10.6, "asymmetry": 0.94, "isotope": "139La", "quadrupole_coupling_size_MHz": 52.7, "highest_NQR_line_MHz": 10.2}, "La3": {"Vzz_1e21_V_per_m2": 5.57, "asymmetry": 0.91, "isotope": "139La", "quadrupole_coupling_size_MHz": 27.7, "highest_NQR_line_MHz": 5.41}, "La4": {"Vzz_1e21_V_per_m2": 16.5, "asymmetry": 0.35, "isotope": "139La", "quadrupole_coupling_size_MHz": 82.0, "highest_NQR_line_MHz": 17.4}, "Cu": {"Vzz_1e21_V_per_m2": -4.07, "asymmetry": 0.05, "isotope": "63Cu", "quadrupole_coupling_size_MHz": 21.6, "highest_NQR_line_MHz": 10.8}}}, "ground_state": {"method": "r²SCAN", "program": "dft", "energy_above_hull_meV_per_atom": 65, "magnetic_order": "none"}, "notes_on_the_results": {"notes": ["By Löwdin's projections, Au's d orbitals hold 9.58 electrons, and dxy + dx²−y² − (dxz + dyz)/2 − dz² is 0.00, with z along the axis of Vzz. These counts move charge from anions to cations, so they compare only between sites with like neighbours, and to about 0.03 electron. A positive imbalance makes Vzz more positive, but uneven p orbitals, which aren't counted, often outweigh it.", "At La1, La2, La3, La4 and Cu, a coarser mesh of k-points may change the gradient by up to a quarter, or by 0.04 × 10²¹ V/m² where it is small.", "Where the asymmetry is near 1, Vzz's sign and axis say little.", "The remaining notes are on the crystal's structure and ground state.", "Started from a learned potential's guess instead, DFT relaxes the crystal into another form, with space group Pnma and 29.62 Å³ per atom, which is 7 meV per atom lower, and which the energy above the hull doesn't count."]}, "run_times": {"this_property": ["r²SCAN single point with electric field gradients, 2 runs (24 atoms, 800 eV cutoff): 4.7 min (132 k-points) and 6.9 min (256 k-points) on 16 vCPUs (Intel Xeon).", "r²SCAN single point (24 atoms, 132 k-points): 92 s on 16 vCPUs (Intel Xeon).", "Together these used 3.5 vCPU-hours."]}}